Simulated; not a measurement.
{"formula": "Na2HgSnCl6", "space_group": "R3", "property": "spin–orbit splittings at the band edges", "method": {"name": "r²SCAN with spin–orbit coupling", "program": "dft", "known_error": "In our tests on 11 semiconductors with no atom heavier than tellurium, r²SCAN's split-off energies were typically 5% under the measured ones (in Carrier and Wei, arXiv:cond-mat/0403409), while its gaps are usually too narrow, and its spin splittings have had only one test against measurement (Sakano et al., arXiv:1205.3005)."}, "notes": ["The bands, and so the gap, were made self-consistent with spin–orbit coupling, with no atom moved.", "Coordinates of k are in the reciprocal axes of the conventional cell.", "The remaining notes are on the crystal's structure and ground state.", "The gap of a halide in r²SCAN+rVV10 is typically 25 to 35% too narrow, by our tests."], "structure": {"cell": {"a": 6.928, "c": 18.752}, "sites": [["Na", "3a", 0, 0, 0], ["Na", "3a", 0, 0, 0.4988], ["Hg", "3a", 0, 0, 0.6982], ["Sn", "3a", 0, 0, 0.1984], ["Cl", "9b", 0.023, 0.3458, 0.7632], ["Cl", "9b", 0.0325, 0.6663, 0.2673]], "relaxed_in": "r²SCAN+rVV10", "starting_structure": "a calculated one from the Alexandria database"}, "values": {"r²SCAN_gap_without_the_coupling_eV": 1.95, "r²SCAN_gap_with_the_coupling_eV": 1.93, "valence_top_at": "near k = (0, 0.47, 1.03)", "conduction_bottom_at": "zone-boundary point k = (0.5, 0, 0.5)", "valence_spin_splitting_meV": 3, "valence_spin_splitting_coefficient_α_eV_Å": 0.05, "conduction_spin_splitting_meV": 0, "conduction_spin_splitting_coefficient_α_eV_Å": 0.05}, "ground_state": {"method": "r²SCAN+rVV10", "program": "dft", "energy_above_hull_meV_per_atom": 73, "magnetic_order": "none"}, "notes_on_the_results": {"notes": ["Without the coupling, neither edge is a threefold level that lies clear of the other bands, so no split-off energy is given.", "Spins at the valence edge: the band's two branches lie 2.6 meV apart. The edge lies 0.031 Å⁻¹ from the zone-boundary point k = (0, 0.5, 1), where time reversal makes them meet, and under 1 meV higher than the band there. Near that point they part by 2αk, with a linear coefficient α of 0.05 eV Å roughly along [1 3 0], under 0.05 roughly along [3 1 0], and next to nothing at right angles to both. The spins point towards the point or away from it, in a radial pattern, one way where k lies roughly along [3 0 −2] and the other way where it lies across that. Their component along any one axis makes up at most 79% of their squared length, with each direction of k weighted by its splitting squared. The points that are equivalent to it, or nearly, have other axes, and over them all the share is 41%. Rashba's pattern makes up 14% of the spins' squared length, with the same weights.", "Spins at the conduction edge: the band's two branches lie within 1 meV of each other. Near the zone-boundary point k = (0.5, 0, 0.5) they part by 2αk, with a linear coefficient α of 0.05 eV Å roughly along [3 1 1], under 0.05 roughly along [0 1 0], and next to nothing at right angles to both. The spins mix Rashba's pattern with a radial one. Their component along any one axis makes up at most 79% of their squared length, with each direction of k weighted by its splitting squared. The points that are equivalent to it, or nearly, have other axes, and over them all the share is 41%. Rashba's pattern makes up 17% of the spins' squared length, with the same weights."]}, "run_times": {"this_property": ["r²SCAN single point, 2 runs (10 atoms): 13 s (50 k-points) and 18 s (162 k-points) on 4 vCPUs (Intel Xeon).", "r²SCAN single point with band energies, 4 runs (10 atoms, 50 k-points): from 12 s (bands at 15 k-points) to 25 s (bands at 42 k-points) on 4 vCPUs (Intel Xeon), summing to 70 s.", "r²SCAN+SOC single point with band energies (10 atoms, 50 k-points, with a search for the band edges over many further k-points): 30 s on 16 vCPUs (Intel Xeon).", "Together these used 15 vCPU-minutes."]}}